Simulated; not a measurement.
{"formula": "LiAg2CuBr4", "space_group": "Pmn2_1", "property": "effective masses", "method": {"name": "r²SCAN+rVV10 without spin–orbit coupling or phonons, as the bare bands' conductivity masses, averaged over each edge's carriers at 300 K", "program": "The DFT code and BoltzTraP2 26.3.1"}, "notes": ["A carrier's mass is the harmonic mean over directions.", "The distance to the next band is the least at one k-point, among the states within 0.1 eV of the edge.", "The remaining notes are on the crystal's structure and ground state.", "r²SCAN binds monovalent Cu in halides too weakly against divalent Cu and the metal, by 0.3 to 0.5 eV for each Cu atom in our tests against measurement. So it makes the real CuCl, CuBr and CuI unstable, and halides with less Cu too stable.", "r²SCAN+rVV10 puts Cu's and Ag's filled d levels too high, so such a compound's gap is typically 1 to 2 eV too narrow, and can close."], "caution": "Some of these results are doubtful; see the notes after them.", "values": {"electron_mass_mₑ": 0.29, "electron_masses_by_direction_mₑ": {"along c": 0.27, "along b": 0.3, "along a": 0.31}, "electron_density_of_states_mass_mₑ": 0.28, "effective_density_of_conduction_states_at_300_K_per_cm3": 3.8e+18, "conduction_bottom_at": "Γ", "distance_to_the_next_conduction_band_eV": 1.8, "hole_mass_mₑ": 4.4, "hole_masses_by_direction_mₑ": {"along b": 3.6, "along c": 4.2, "along a": 6.0}, "hole_density_of_states_mass_mₑ": 5.4, "effective_density_of_valence_states_at_300_K_per_cm3": 3.1e+20, "valence_top_at": "Γ", "distance_to_the_next_valence_band_eV": 0.0}, "structure": {"cell": {"a": 8.182, "b": 7.367, "c": 6.935}, "sites": [["Li", "2a", 0, 0.1666, 0], ["Ag", "4b", 0.2484, 0.3177, 0.4823], ["Cu", "2a", 0, 0.8307, 0.4975], ["Br", "2a", 0, 0.1313, 0.6416], ["Br", "2a", 0, 0.8584, 0.148], ["Br", "4b", 0.2454, 0.6679, 0.5986]], "relaxed_in": "r²SCAN+rVV10", "starting_structure": "a calculated one from the Alexandria database"}, "ground_state": {"method": "r²SCAN+rVV10", "program": "dft", "energy_above_hull_meV_per_atom": 57, "magnetic_order": "none"}, "notes_on_the_results": {"notes": ["The gap of these bands, 1.43 eV, is well under HSE06's with spin–orbit coupling, 2.72, so a light band's mass is probably too light."], "on_the_method": {"known_error": "We have no test on bands as narrow as its holes', whose masses depend strongly on the functional, and whose real carriers often hop as small polarons."}}, "run_times": {"this_property": ["r²SCAN+rVV10 single point with band energies, 6 runs (16 atoms, 24 k-points): from 12 s (bands at 35 k-points) to 53 s (bands at 320 k-points) on 16 vCPUs, summing to 3.4 min.", "BoltzTraP2, band interpolation and Boltzmann transport (16 atoms, 8 bands, 321 irreducible k-points): 9 s on 4 vCPUs (AMD EPYC).", "Together these used 54 vCPU-minutes."]}}